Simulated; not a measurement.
{"formula": "SrCaPd", "space_group": "Pnma", "property": "relaxed structure and formation energy", "method": {"name": "r²SCAN", "program": "dft", "known_error": "On alloys and other crystals with few anions or none in our tests, it missed measured formation enthalpies by 0.05 eV per atom and volumes by 1.5% on average. Its competing phases and elements may have used any of our builds. Put on one zero, their energies agreed within 0.13 meV per atom in nine of ten, but about one magnetic run in fifty ended in another state."}, "notes": ["A learned potential took the relaxation's first steps, and DFT finished it. No distortion of lower symmetry was looked for, except any that an order of spins or orbitals brings, so the crystal may be unstable against one.", "The hull is built from a list of measured and predicted phases of these elements, in the same method. Most of those were relaxed by a learned potential and then loosely by DFT, which in a few left the potential's cell as it was.", "In our tests the cohesive energies of 22 transition metals missed by 0.4 eV per atom on average, and a compound carries its elements' errors in proportion.", "The states at the Fermi level are averaged over about 0.1 eV.", "The formation energy is relative to fcc Sr (ferromagnetic in r²SCAN, unlike the real metal; the moments lower that metal by about 8 meV per Sr atom), fcc Ca and fcc Pd (ferromagnetic in r²SCAN, unlike the real metal; the moments lower that metal by about 10 meV per Pd atom)."], "values": {"formation_energy_eV_per_atom": -0.422, "energy_above_hull_meV_per_atom": 83, "cohesive_energy_eV_per_atom": 3.08, "band_gap_eV": 0.0, "states_at_fermi_level_per_eV_per_atom": 0.57, "unenhanced_sommerfeld_coefficient_mJ_per_K2_per_mol_of_atoms": 1.34, "density_g_per_cm3": 4.25, "volume_Å3_per_atom": 30.47, "magnetic_order": "none", "dimensions_of_bonding": 3, "is_polar": false, "nearest_neighbours_Å": {"Ca–Pd": 3.02, "Sr–Pd": 3.13}, "neighbours": {"Sr": "4 Pd (1 at 3.13, 2 at 3.15 and 1 at 3.23 Å), 5 Ca (1 at 3.63, 2 at 3.69 and 2 at 3.71 Å) and 2 Sr at 3.70 Å", "Ca": "3 Pd (1 at 3.02 and 2 at 3.10 Å) and 5 Sr (1 at 3.63, 2 at 3.69 and 2 at 3.71 Å)", "Pd": "3 Ca (1 at 3.02 and 2 at 3.10 Å) and 4 Sr (1 at 3.13, 2 at 3.15 and 1 at 3.23 Å)"}, "shortest_distances_of_other_pairs_Å": {"Ca–Ca": 3.85}, "lowest_mixture_of_other_formulas": [{"formula": "Sr7Pd3", "space_group": "Pnma", "share_of_atoms": 0.476, "formation_energy_eV_per_atom": -0.425, "structure_is_by_analogy": true}, {"formula": "Ca3Pd2", "space_group": "R-3", "share_of_atoms": 0.333, "formation_energy_eV_per_atom": -0.621, "structure_is_from": "the Materials Project"}, {"formula": "Ca7Pd3", "space_group": "Pnma", "share_of_atoms": 0.191, "formation_energy_eV_per_atom": -0.503, "structure_is_by_analogy": true}], "energy_above_that_mixture_meV_per_atom": 83}, "structure": {"cell": {"a": 7.782, "b": 4.855, "c": 9.678}, "sites": [["Sr", "4c", 0.1464, 0.25, 0.0835], ["Ca", "4c", 0.0071, 0.25, 0.6541], ["Pd", "4c", 0.2321, 0.25, 0.3997]], "relaxed_in": "r²SCAN", "before_relaxation": {"source": "a guess, made by putting other elements into another crystal's structure, and relaxing or resizing it with learned potentials", "space_group": "Pnma", "cell": {"a": 7.803, "b": 4.785, "c": 9.543}, "sites": [["Sr", "4c", 0.1489, 0.25, 0.0786], ["Ca", "4c", 0.0129, 0.25, 0.6609], ["Pd", "4c", 0.2351, 0.25, 0.3952]]}}, "notes_on_the_results": {"notes": ["Another structure of this formula, one from Alexandria in space group P2_1/c, lies 58 meV per atom below the crystal. That structure has a formation energy of −0.480 eV per atom and 31.6 Å³ per atom, and is listed with 12 atoms in its primitive cell. On its own mesh of k-points, that structure's gap is zero in r²SCAN.", "The relaxed crystal is itself among the listed phases, one built by analogy with a form of CaMgPd.", "No lower state came from starting with parallel spins."]}, "run_times": {"relaxation_and_ground_state": ["The learned potential PET-MAD, first guess at the structure, which DFT may not use (12 atoms): 13 s on 4 vCPUs (AMD EPYC).", "r²SCAN single point, 4 runs (12 atoms): from 13 s (96 k-points, light settings) to 32 s (96 k-points, spin-polarised, light settings) on 4 vCPUs (AMD EPYC), summing to 1.7 min.", "r²SCAN single point (12 atoms, 240 k-points): 11 s on 16 vCPUs (AMD EPYC).", "r²SCAN relaxation (12 atoms, 108 k-points, 6 steps): 17 s on 16 vCPUs (AMD EPYC).", "r²SCAN single point with band energies (12 atoms, 120 k-points, bands at 142 k-points): 17 s on 16 vCPUs (AMD EPYC).", "Together these used 20 vCPU-minutes."]}}